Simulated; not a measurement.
{"formula": "Sr2Ni(BO3)2", "space_group": "C2/m", "property": "refractive index and optical absorption", "method": {"name": "r²SCAN+U by independent particles, moved to HSE06's gap, without excitons, local fields, phonons or spin–orbit coupling", "program": "dft", "known_error": "We have no test on magnets, and in our tests on 54 other crystals with direct gaps over 1.2 eV, it missed the refractive index measured below the gap by 3% on average."}, "notes": ["In a magnet one shift for all transitions is crude, and those within an ion's own shell, which colour many such crystals, are missing.", "The onsets share the error of HSE06's gap. In our tests on 44 magnetic insulators of 3d metals, HSE06 missed the measured gap, mostly an edge of absorption, by 0.7 eV on average, and was usually too wide.", "The remaining notes are on the crystal's structure and ground state.", "In our tests on oxides of divalent Mn or Ni, the gap in r²SCAN with a U was mostly too narrow, by up to 1.8 eV.", "r²SCAN+U can choose the wrong magnetic order, or give one to a crystal that really has none."], "structure": {"cell": {"a": 9.036, "b": 5.121, "c": 6.069, "beta": 118.04}, "sites": [["Sr", "4i", 0.2084, 0, 0.6859], ["Ni", "2a", 0, 0, 0], ["B", "4i", 0.4388, 0, 0.2348], ["O", "4i", 0.2706, 0, 0.1617], ["O", "8j", 0.0267, 0.2681, 0.271]], "relaxed_in": "r²SCAN+U (U = 2.4 eV on Ni)", "starting_structure": "a calculated one from the Open Quantum Materials Database"}, "values": {"refractive_index_at_long_wavelengths": 1.76, "electronic_permittivity": 3.11, "refractive_index_at_589_nm": 1.78, "refractive_index_at_589_nm_by_polarisation": {"at 15° from c": 1.74, "at 20° from b": 1.8, "at 23° from a": 1.8}, "birefringence_at_long_wavelengths": 0.063, "birefringence_at_589_nm": 0.065, "abbe_number": 59, "onset_of_direct_absorption_at_1_per_μm_eV": 5.64, "onset_above_band_gap_eV": 0.21, "onset_of_direct_absorption_at_10_per_μm_eV": 5.82, "direct_absorption_at_589_nm_per_μm": 0, "efficiency_of_an_ideal_solar_cell_0.5_μm_thick_by_direct_absorption_percent": 0.0}, "ground_state": {"method": "r²SCAN+U", "program": "dft", "energy_above_hull_meV_per_atom": 1, "magnetic_order": "antiferromagnetic"}, "notes_on_the_results": {"notes": ["Every transition is moved up by 1.26 eV, which makes the least direct gap 5.45 eV, as in HSE06. The band gap in HSE06 is 5.43 eV, and without phonons nothing is absorbed between the two.", "The transition across r²SCAN+U's least direct gap is forbidden or nearly so: its Kane energy 2|p|²/m is under 0.01 eV. No transition at that point up to 3.0 eV higher has a mean Kane energy of 1 eV.", "Some polarisation reaches 1 per μm at 5.59 eV, and at 6.08 eV all of them do, a spread of 0.49 eV. The first polarisation lies at 13° from b and the last nearly perpendicular to the bc plane, 79° apart.", "Up to 12 eV, the mean ε₂, smoothed, has peaks of 0.64 at 5.9 eV, 0.82 at 6.6 eV and 4.0 at 10.0 eV."]}, "run_times": {"this_property": ["HSE06 single point with band energies (22 atoms, 24 k-points, bands at 6 k-points, spin-polarised): 54 s on 16 vCPUs (AMD EPYC).", "r²SCAN+U single point with independent-particle optics, 2 runs (22 atoms, 160 k-points, spin-polarised): 82 s (1 k-point for the optics, 66 empty bands) and 29 min (88 empty bands) on 16 vCPUs (AMD EPYC).", "Together these used 8.4 vCPU-hours."]}}